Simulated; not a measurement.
{"formula": "FeHBr4", "space_group": "Cc", "property": "magnetic ground state among collinear orders", "method": {"name": "r²SCAN+U+rVV10 (U = 2.5 eV on Fe)", "program": "dft", "known_error": "On oxides and halides with a U in our tests, it told rightly whether a magnet has a net moment or is an antiferromagnet in 158 of 184, missed measured ordered moments by 0.3 μB on average, and gave an order to 10 of 11 that really have none. Its competing phases and elements may have used any of our builds. Put on one zero, their energies agreed within 0.13 meV per atom in nine of ten, but about one magnetic run in fifty ended in another state."}, "notes": ["The moments are spins alone, and a site's is that within a sphere whose radius is about 0.4 of its atom's shortest bond.", "A label such as Br1 counts that element's sites, in the structure's order.", "In our tests on five chlorides and bromides, the gap in r²SCAN with a U was up to 1.5 eV too narrow."], "caution": "Some of these results are doubtful; see the notes after them.", "structure": {"cell": {"a": 8.712, "b": 12.371, "c": 7.736, "beta": 124.12}, "sites": [["Fe", "4a", 0, 0.1323, 0], ["H", "4a", 0.0795, 0.3526, 0.2479], ["Br", "4a", 0.035, 0.2518, 0.7984], ["Br", "4a", 0.2169, -0.0006, 0.1744], ["Br", "4a", 0.1981, 0.4609, 0.2761], ["Br", "4a", 0.4574, 0.2668, 0.738]], "relaxed_in": "r²SCAN+U+rVV10 (U = 2.5 eV on Fe)", "starting_structure": "a calculated one from the Alexandria database"}, "values": {"magnetic_order": "antiferromagnetic", "kind_of_order_is_decided_in_this_method": true, "net_moment_μB_per_formula_unit": 0.0, "site_moments_μB": {"Fe": [3.84, -3.84], "Br1": [0.17, -0.17], "Br2": [0.17, -0.17], "Br3": [0.03, -0.03], "Br4": [0.05, -0.05]}, "list_of_orders": [{"order": "the ground state's order (spins opposed in half of the Fe–Fe pairs at 4.87 Å and half at 5.09 Å)", "energy_meV_per_magnetic_atom": -8.5}, {"order": "spins opposed in none of the Fe–Fe pairs at 4.87 Å and all at 5.09 Å", "energy_meV_per_magnetic_atom": -7.0}, {"order": "spins opposed in all of the Fe–Fe pairs at 4.87 Å and half at 5.09 Å", "energy_meV_per_magnetic_atom": -6.3}, {"order": "spins opposed in none of the Fe–Fe pairs at 4.87 Å and half at 5.09 Å", "energy_meV_per_magnetic_atom": -6.2}, {"order": "parallel spins", "energy_meV_per_magnetic_atom": 0}]}, "ground_state": {"method": "r²SCAN+U+rVV10", "program": "dft", "energy_above_hull_meV_per_atom": 76}, "notes_on_the_results": {"notes": ["By their coarse meshes of k-points, the list's energies can be several meV off.", "The crystal's relaxation moved far from the starting structure.", "Spins are opposed in half of the Fe–Fe pairs at 4.85 Å and in half at 5.07 Å.", "This is the lowest state found from 15 collinear starts. The list's distances and energies, per Fe, are from rougher runs with fewer k-points, on the structure relaxed from parallel spins. With the two compared states relaxed and with the full k-points, this state lies 8.9 meV per Fe below parallel spins. The list leaves out further states, from −6.2 up.", "In its magnetic order, a distortion strains the crystal by up to 0.3% and shifts atoms by up to 0.01 Å, which is averaged out in the structure that is given."]}}